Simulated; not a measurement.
{"formula": "C14H16F2N2O3", "space_group": "P-1", "property": "relaxed structure and formation energy", "method": {"name": "r²SCAN+rVV10", "program": "dft", "known_error": "On molecular and organic crystals with hydrogen in our tests, none with a Hubbard U, it put 14 formation energies 0.1 eV per atom below their measured enthalpies, and made volumes 5% too small, on average. Its competing phases and elements may have used any of our builds. Put on one zero, their energies agreed within 0.13 meV per atom in nine of ten, but about one magnetic run in fifty ended in another state."}, "notes": ["The hull is built from a list of measured and predicted phases of these elements, in the same method. Most of those were relaxed by a learned potential and then loosely by DFT, which in a few left the potential's cell as it was.", "The formation energy leaves out zero-point energy, which matters with so much hydrogen.", "The cohesive energy is relative to free atoms, and not to free molecules.", "An organic compound can lie far above the hull and still keep, since its bonds change only over high barriers.", "The groups are judged by their atoms' distances, and leave out bonds to metals.", "A label such as C1 counts that element's sites, in the structure's order.", "The formation energy is relative to graphite, H₂ molecules, O₂ molecules, N₂ molecules and F₂ molecules.", "Our list of phases has no other structure of this formula, so none was compared.", "In a crystal of molecules, the gap in r²SCAN+rVV10 was typically 35 to 45% narrower than by G₀W₀ in our tests."], "structure": {"cell": {"a": 8.396, "b": 8.479, "c": 9.628, "alpha": 104.17, "beta": 96.19, "gamma": 98.45}, "sites": [["C", "2i", 0.0034, 0.0567, 0.2094], ["C", "2i", 0.0736, 0.7939, 0.202], ["C", "2i", 0.0808, 0.2335, 0.9102], ["C", "2i", 0.1398, 0.0682, 0.8805], ["C", "2i", 0.1717, 0.5888, 0.4725], ["C", "2i", 0.213, 0.3717, 0.9053], ["C", "2i", 0.2664, 0.0588, 0.3398], ["C", "2i", 0.267, 0.1542, 0.48], ["C", "2i", 0.2826, 0.6459, 0.8964], ["C", "2i", 0.3272, 0.5135, 0.2703], ["C", "2i", 0.4024, 0.2558, 0.5667], ["C", "2i", 0.418, 0.0695, 0.2927], ["C", "2i", 0.4411, 0.8327, 0.626], ["C", "2i", 0.447, 0.734, 0.4859], ["H", "2i", 0.0484, 0.7472, 0.2948], ["H", "2i", 0.0465, 0.2645, 1.0189], ["H", "2i", 0.0773, 0.5052, 0.3904], ["H", "2i", 0.1233, 0.6979, 0.5233], ["H", "2i", 0.1706, 0.737, 0.1554], ["H", "2i", 0.182, 0.0334, 0.9781], ["H", "2i", 0.2023, 0.525, 0.5557], ["H", "2i", 0.2057, 0.4533, 0.215], ["H", "2i", 0.218, 0.7457, 0.888], ["H", "2i", 0.2415, 0.0701, 0.8183], ["H", "2i", 0.3431, 0.6104, 0.8019], ["H", "2i", 0.3296, 0.8316, 0.6725], ["H", "2i", 0.3908, 0.5749, 0.1997], ["H", "2i", 0.373, 0.6778, 0.9934], ["H", "2i", 0.3935, 0.417, 0.2911], ["H", "2i", 0.3902, 0.3245, 0.674], ["O", "2i", 0.0139, 0.2072, 0.2438], ["O", "2i", 0.1573, 0.51, 0.8992], ["O", "2i", 0.3553, 0.3601, 0.9079], ["N", "2i", 0.1215, 0.9741, 0.2476], ["N", "2i", 0.3111, 0.6313, 0.4033], ["F", "2i", 0.1248, 0.1479, 0.5331], ["F", "2i", 0.4248, -0.0188, 0.1571]], "relaxed_in": "r²SCAN+rVV10", "before_relaxation": {"source": "a measured one from the Crystallography Open Database", "space_group": "P-1", "cell": {"a": 8.279, "b": 8.808, "c": 10.565, "alpha": 110.52, "beta": 98.07, "gamma": 95.4}, "sites": [["C", "2i", 0.0024, 0.0461, 0.187], ["C", "2i", 0.0654, 0.7985, 0.2066], ["C", "2i", 0.0926, 0.2437, 0.905], ["C", "2i", 0.1492, 0.0795, 0.8849], ["C", "2i", 0.1655, 0.5888, 0.4645], ["C", "2i", 0.2212, 0.3682, 0.8935], ["C", "2i", 0.2708, 0.0611, 0.321], ["C", "2i", 0.2764, 0.1418, 0.4601], ["C", "2i", 0.2821, 0.6379, 0.8988], ["C", "2i", 0.3234, 0.5169, 0.2764], ["C", "2i", 0.4124, 0.24, 0.551], ["C", "2i", 0.4175, 0.0841, 0.2783], ["C", "2i", 0.4411, 0.8187, 0.637], ["C", "2i", 0.4415, 0.7362, 0.4965], ["H", "2i", 0.0397, 0.786, 0.2915], ["H", "2i", 0.0619, 0.2881, 0.9978], ["H", "2i", 0.0779, 0.5158, 0.3895], ["H", "2i", 0.1231, 0.6876, 0.5168], ["H", "2i", 0.1489, 0.7286, 0.1728], ["H", "2i", 0.1934, 0.073, 0.9746], ["H", "2i", 0.2023, 0.5319, 0.5256], ["H", "2i", 0.2157, 0.4529, 0.2254], ["H", "2i", 0.2293, 0.7353, 0.9081], ["H", "2i", 0.2362, 0.0626, 0.8281], ["H", "2i", 0.3177, 0.5991, 0.8098], ["H", "2i", 0.3437, 0.8074, 0.6729], ["H", "2i", 0.3695, 0.5755, 0.2228], ["H", "2i", 0.3783, 0.666, 0.973], ["H", "2i", 0.3984, 0.4431, 0.2923], ["H", "2i", 0.4077, 0.2915, 0.6456], ["O", "2i", 0.0184, 0.1924, 0.2065], ["O", "2i", 0.1648, 0.5091, 0.9071], ["O", "2i", 0.3578, 0.3465, 0.8752], ["N", "2i", 0.1218, 0.97, 0.23], ["N", "2i", 0.3035, 0.6347, 0.4078], ["F", "2i", 0.1355, 0.1232, 0.5085], ["F", "2i", 0.4211, 0.0103, 0.1424]]}}, "values": {"formation_energy_eV_per_atom": -0.33, "energy_above_hull_meV_per_atom": 259, "cohesive_energy_eV_per_atom": 4.8, "band_gap_eV": 3.6, "gap_is_direct": false, "least_direct_gap_eV": 3.64, "density_g_per_cm3": 1.52, "volume_Å3_per_atom": 8.78, "magnetic_order": "none", "covalent_groups_of_non_metals_per_formula_unit": {"C14H16F2N2O3": 1}, "dimensions_of_bonding": 0, "is_polar": false, "nearest_neighbours_Å": {"C–H": 1.08, "C–O": 1.21, "C–F": 1.35, "C–N": 1.36}, "neighbours": {"C1": "1 O at 1.22 Å, 1 N at 1.36 Å and 1 C at 1.51 Å", "C2": "2 H at 1.09 Å (109° apart), 1 N at 1.46 Å and 1 C at 1.55 Å (N–C–C 103°)", "C3": "1 H at 1.10 Å and 3 C (1 at 1.50, 1 at 1.53 and 1 at 1.55 Å)", "C4": "2 H at 1.09 Å (107° apart) and 2 C at 1.51 and 1.53 Å (C–C–C 105°)", "C5 and C10": "3 H at 1.09 to 1.10 Å and 1 N at 1.45 Å", "C6": "2 O at 1.21 and 1.34 Å (123° apart) and 1 C at 1.50 Å", "C7 and C14": "2 C at 1.39 to 1.41 Å and 1 N at 1.37 to 1.41 Å", "C8 and C12": "1 F at 1.35 Å and 2 C at 1.37 to 1.39 Å", "C9": "3 H (1 at 1.08 and 2 at 1.09 Å) and 1 O at 1.45 Å", "C11 and C13": "1 H at 1.08 Å and 2 C at 1.37 to 1.41 Å (C–C–C 119°)", "H1, H2, H3, H4, H5, H6, H7, H8, H9, H10, H11, H12, H13, H14, H15 and H16": "1 C at 1.08 to 1.10 Å", "O1 and O3": "1 C at 1.21 to 1.22 Å", "O2": "2 C at 1.34 and 1.45 Å (114° apart)", "N1 and N2": "3 C at 1.36 to 1.46 Å", "F1 and F2": "1 C at 1.35 Å"}, "lowest_mixture_of_other_formulas": [{"formula": "C", "share_of_atoms": 0.365}, {"formula": "NH4F", "space_group": "P-43m", "share_of_atoms": 0.324, "formation_energy_eV_per_atom": -0.962, "structure_is_from": "our own calculations"}, {"formula": "H2O", "space_group": "R-3", "share_of_atoms": 0.243, "formation_energy_eV_per_atom": -1.067, "structure_is_from": "the Materials Project"}, {"formula": "CH4", "space_group": "I-43m", "share_of_atoms": 0.068, "formation_energy_eV_per_atom": -0.258, "structure_is_from": "the Materials Project"}], "energy_above_that_mixture_meV_per_atom": 259}, "measured": ["Measured at 150 K: a = 8.279 Å, b = 8.808 Å, c = 10.565 Å, α = 110.52°, β = 98.07° and γ = 95.40° (Lu et al., RSC Advances, 2022; COD 7245805). The relaxed volume is 7.9% smaller. In the measured cell, the relaxed fractional coordinates put the farthest atom 0.39 Å from its measured place."], "notes_on_the_results": {"notes": ["DFT reaches this structure both by itself and after a learned potential has taken the relaxation's first steps. No distortion of lower symmetry was looked for, except any that an order of spins or orbitals brings, so the crystal may be unstable against one.", "Its volume ends 8% smaller and its cell's c ends 9% shorter than in the measured structure from which it began. The calculation leaves out thermal and zero-point expansion.", "The strongest bonds, judged by their lengths, form separate C₁₄H₁₆O₃N₂F₂ groups, and the shortest contact between those is H–O at 2.25 Å. Between atoms other than H it is F–F at 2.91 Å.", "The NH₄F in the mixture lies 11 meV per atom below a measured form, which is in space group P6_3mc (COD 2107259).", "No moments survive from a start with parallel spins.", "The band gap is indirect, from the zone-boundary point k = (0.5, 0, 0) to a point near k = (0.27, 0.33, −0.08). At their nearest, the two edges' k-points lie 0.28 Å⁻¹ apart. The least direct gap lies at a point near k = (0.33, 0.15, 0.04). Here k is in the reciprocal axes of the conventional cell."]}, "run_times": {"relaxation_and_ground_state": ["The learned potential PET-MAD, first guess at the structure, which DFT may not use (74 atoms): 98 s on 4 vCPUs (AMD EPYC).", "r²SCAN+rVV10 single point, 2 runs (74 atoms, 18 k-points, spin-polarised): 26 to 31 s each on 16 vCPUs (Intel Xeon).", "r²SCAN+rVV10 relaxation, 5 runs (74 atoms): from 8 s (12 k-points, 2 steps) to 78 s (18 k-points, 18 steps) on 16 vCPUs (Intel Xeon), summing to 2.7 min.", "r²SCAN+rVV10 single point with band energies, 3 runs (74 atoms, 18 k-points): from 13 s (bands at 15 k-points) to 45 s (bands at 98 k-points) on 16 vCPUs (Intel Xeon), summing to 1.7 min.", "Together these used 92 vCPU-minutes."]}}